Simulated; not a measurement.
{"reaction": "B(NMe2)2(OiPr) → B(NMe2)2 + OiPr", "what": "Loss of OiPr from bis(dimethylamino)(isopropoxy)borane as a radical, in the gas", "ligands": {"NMe2": "dimethylamido", "OiPr": "isopropoxo"}, "about": "Each species is calculated as one uncharged molecule in vacuum, in its lowest form found, whatever its form in a real solid, liquid or vapour. Molecules are chosen to fill series, and some have never been made.", "series": ["Loss of OiPr from M(NMe2)2(OiPr) as a radical, in the gas", "Loss of X from B(NMe2)2X as a radical, in the gas", "Loss of OiPr from B(OiPr)Z2 as a radical, in the gas", "Loss of OiPr from B(OiPr)ₙ(NMe2)₃₋ₙ as a radical, in the gas"], "method": {"program": "The DFT code, in Gaussian basis sets, with all electrons and scalar relativity (X2C).", "structures": "Shapes, conformers and spins were searched with the learned potential OrbMol-v2. The lowest few of each spin were then relaxed in PBE0-D3(BJ), which also gave the harmonic vibrations. That used x2c-TZVPPall on C and H, and the energies' basis on other atoms.", "energies": "Single points on those structures, each with a search for lower electronic states, in x2c-TZVPPall (quadruple zeta from K on) with added diffuse functions, and with no counterpoise correction. Open shells are unrestricted, and so is a singlet where that lowers it. Each species has the spin that is lowest in ωB97M-V, which is the main method. ωB97M(2) is a double hybrid.", "CCSD(T)": "On restricted Hartree–Fock orbitals, in x2c-TZVPPall, plus MP2's change on going to x2c-QZVPPall with added diffuse functions. Hf to Hg instead have cc-pwCVTZ-PP and cc-pwCVQZ-PP, with core potentials. The valence is correlated, with any shells just under it, and the rest is frozen. It isn't extrapolated to a complete basis.", "thermal_terms": "An ideal gas at 1 bar, of rigid rotors with PBE0-D3(BJ)'s unscaled harmonic vibrations. The entropy of modes under about 100 cm⁻¹ is damped by Grimme's formula. Only one conformer counts, so entropies and free energies of floppy molecules are rough. All the methods share these terms, and the spin–orbit shift.", "charges_and_bond_orders": "Intrinsic charges and spin populations come from the DFT code's own form of intrinsic atomic orbitals, and bond orders are Wiberg–Mayer indices in similar orbitals.", "spin_orbit_coupling": "Only degenerate radicals' first-order lowering is counted, from their PBE0 orbitals, or for a free atom from the DFT code's built-in PBE atom."}, "check_against_measurements": "This reaction counts as unchecked, as the check had too few cases like it. On 36 measured main-group bond enthalpies (nearly all to H, halogens or alkyls, and none of them to Ga or In), ωB97M-V is off by a mean of 10 kJ/mol (3.1%), and passes the marks that were set beforehand.", "check_of_the_search": "Of 139 random reactions that were searched again, with 2.5 times the effort and other random starts, 0 of 263 species and 2 of 32 saddles came out over 4 kJ/mol lower. The largest fall in a barrier was 41 kJ/mol (13%). The reaction enthalpies moved by a mean of 0.1 kJ/mol (0.04%). That leaves out 1 whose repeat hadn't ended.", "products_less_reactants": {"enthalpy_at_298_K_kJ_per_mol": {"ωB97M-V": 542.2, "PBE0-D3(BJ)": 510.5, "r²SCAN-D4": 499.5, "ωB97M(2)": 540.1, "CCSD(T)": 540.2}, "agreement": "The 5 values agree on its sign. They span 43 kJ/mol, or 8% of ωB97M-V's.", "its_parts_kJ_per_mol": {"ωB97M-V electronic energy": 557.4, "spin–orbit shift": 0.0, "PBE0-D3(BJ) zero-point energy": -17.7, "heating to 298 K": 2.5}, "PBE0-D3(BJ)_entropy_at_298_K_J_per_mol_K": 201, "ωB97M-V_Gibbs_energy_at_1_bar_kJ_per_mol": {"298 K": 482, "500 K": 439, "700 K": 397}, "D3(BJ)_dispersion's_part_of_PBE0's_value_kJ_per_mol": 15.8}, "the_broken_bond_in_PBE0-D3(BJ)": {"ligand": "OiPr", "distances_Å": {"B–O": 1.386}, "bond_order": 1.03, "relaxed_force_constant_N_per_m": 524, "ligand's_intrinsic_charge_e": -0.24, "ligand's_Bader_charge_e": -0.81, "electronic_energy_to_part_the_unrelaxed_fragments_kJ_per_mol": 540, "their_relaxation_afterwards_kJ_per_mol": {"the rest": -9, "the ligand": -6}}, "ceilings_on_the_rate": {"method": "A rough ceiling, as no path was searched: the equilibrium constant, times the rate at which the two products would rejoin if every collision of hard spheres 5 Å across did so, and at most kT/h. A barrier to rejoining, a change of spin or the need to line up makes the real rate lower, perhaps by powers of ten. It's the forward rate alone, in the high-pressure limit, so a small molecule at a reactor's pressure can be far slower, and a surface far faster. The rates aren't checked against measurements, and an error of 10 kJ/mol changes one 8-fold at 300 °C. The methods share their entropies, whose error can be tenfold too, and isn't in the spread.", "200 °C": {"log10_of_the_rate_per_s": {"ωB97M-V": -39.3, "PBE0-D3(BJ)": -35.8, "r²SCAN-D4": -34.6, "ωB97M(2)": -39.1, "CCSD(T)": -39.1}, "spread_across_methods_in_powers_of_ten": 4.7, "in_ωB97M-V": {"set_by": "the products' parting", "ΔH_kJ_per_mol": 542, "log10_of_the_prefactor_of_exp(−ΔH/RT)_per_s": 20.4}}, "300 °C": {"log10_of_the_rate_per_s": {"ωB97M-V": -28.9, "PBE0-D3(BJ)": -26.0, "r²SCAN-D4": -25.0, "ωB97M(2)": -28.7, "CCSD(T)": -28.7}, "spread_across_methods_in_powers_of_ten": 3.9, "in_ωB97M-V": {"set_by": "the products' parting", "ΔH_kJ_per_mol": 541, "log10_of_the_prefactor_of_exp(−ΔH/RT)_per_s": 20.4}}, "400 °C": {"log10_of_the_rate_per_s": {"ωB97M-V": -21.5, "PBE0-D3(BJ)": -19.1, "r²SCAN-D4": -18.2, "ωB97M(2)": -21.4, "CCSD(T)": -21.4}, "spread_across_methods_in_powers_of_ten": 3.3, "in_ωB97M-V": {"set_by": "the products' parting", "ΔH_kJ_per_mol": 540, "log10_of_the_prefactor_of_exp(−ΔH/RT)_per_s": 20.4}}}, "species": [{"species": "B(NMe2)2(OiPr)", "name": "bis(dimethylamino)(isopropoxy)borane", "formula": "C7H19BN2O", "spin": "singlet", "starts_relaxed": {"by the learned potential": 32, "by DFT, until clearly higher": 1}, "in_PBE0-D3(BJ)": {"bonds_to_the_centre": [{"ligand": "NMe2", "count": 1, "distances_Å": {"B–N": 1.433}, "bond_order": 1.11, "relaxed_force_constant_N_per_m": 530, "ligand's_intrinsic_charge_e": -0.13}, {"ligand": "NMe2", "count": 1, "distances_Å": {"B–N": 1.422}, "bond_order": 1.16, "relaxed_force_constant_N_per_m": 563, "ligand's_intrinsic_charge_e": -0.1}, {"ligand": "OiPr", "count": 1, "distances_Å": {"B–O": 1.386}, "bond_order": 1.03, "relaxed_force_constant_N_per_m": 524, "ligand's_intrinsic_charge_e": -0.24}], "angles_degrees": {"N–B–N": [122], "N–B–O": [117, 121]}, "centre's_charge_e": {"intrinsic": 0.47, "Bader": 2.29}, "dipole_moment_D": 1.05, "highest_filled_level_eV": -5.91, "orbital_gap_eV": 5.68, "zero_point_energy_kJ_per_mol": 709.1, "entropy_at_298_K_J_per_mol_K": 490, "strongest_harmonic_infrared_bands_[cm⁻¹,km/mol]": [[1159, 139], [1293, 245], [1444, 188], [1567, 284], [2984, 207]], "atoms_Å": "B 0.000 0.000 0.000; C 0.672 1.063 -2.182; N 0.838 0.875 -0.766; C 1.925 1.636 -0.215; H 1.593 0.802 -2.721; H 0.432 2.104 -2.437; H -0.124 0.424 -2.561; H 1.808 2.701 -0.454; H 2.903 1.323 -0.609; H 1.948 1.540 0.869; C -0.402 -1.292 2.109; N 0.482 -0.716 1.130; C 1.861 -1.069 1.335; H -0.339 -2.388 2.108; H -0.148 -0.950 3.120; H -1.430 -1.012 1.893; H 2.466 -0.772 0.481; H 2.281 -0.606 2.237; H 1.962 -2.156 1.453; C -2.949 1.373 0.406; C -2.176 0.834 -0.783; C -3.092 0.288 -1.856; O -1.325 -0.210 -0.347; H -3.610 2.188 0.104; H -2.265 1.752 1.169; H -3.557 0.583 0.852; H -1.575 1.649 -1.200; H -2.516 -0.086 -2.704; H -3.684 -0.538 -1.458; H -3.773 1.062 -2.216"}}, {"species": "B(NMe2)2", "name": "bis(dimethylamido)boron", "formula": "C4H12BN2", "spin": "doublet", "⟨S²⟩_in_ωB97M-V": 0.752, "starts_relaxed": {"by the learned potential": 32, "by DFT, until clearly higher": 1}, "in_PBE0-D3(BJ)": {"bonds_to_the_centre": [{"ligand": "NMe2", "count": 2, "distances_Å": {"B–N": 1.402}, "bond_order": 1.27, "relaxed_force_constant_N_per_m": 597, "ligand's_intrinsic_charge_e": -0.07}], "angles_degrees": {"N–B–N": [130]}, "centre's_charge_e": {"intrinsic": 0.14, "Bader": 1.55}, "centre's_intrinsic_spin_population": 0.91, "dipole_moment_D": 1.54, "highest_filled_level_eV": -4.62, "orbital_gap_eV": 4.05, "zero_point_energy_kJ_per_mol": 443.4, "entropy_at_298_K_J_per_mol_K": 392, "strongest_harmonic_infrared_bands_[cm⁻¹,km/mol]": [[1171, 118], [1442, 99], [1593, 358], [2999, 352], [3041, 149]], "atoms_Å": "B 0.000 0.000 0.000; C -2.283 0.963 0.048; N -1.232 0.177 0.646; C -1.625 -0.465 1.880; H -1.943 1.362 -0.906; H -2.570 1.802 0.693; H -3.179 0.355 -0.126; H -2.582 -0.983 1.745; H -0.886 -1.205 2.181; H -1.754 0.254 2.698; C 1.622 -0.373 1.903; N 1.231 -0.434 0.513; C 2.283 -0.893 -0.360; H 0.882 0.170 2.487; H 1.749 -1.371 2.341; H 2.579 0.152 2.002; H 1.945 -0.851 -1.394; H 2.569 -1.927 -0.130; H 3.180 -0.269 -0.259"}}, {"species": "OiPr", "name": "isopropoxyl radical", "formula": "C3H7O", "smiles": "CC(C)[O]", "spin": "doublet", "⟨S²⟩_in_ωB97M-V": 0.754}], "run_times": ["search over shapes, conformers and spins, with the learned potential OrbMol-v2, 3 runs (11 to 30 atoms): 14 to 196 s each on 4 vCPUs (AMD EPYC).", "PBE0-D3(BJ) relaxations and vibrations, in the DFT code (30 atoms): 136 s on 16 vCPUs (AMD EPYC).", "single points in four functionals, with PBE0's charges and bond orders, in the DFT code (30 atoms): 124 s on 16 vCPUs (AMD EPYC).", "PBE0-D3(BJ) relaxations and vibrations, in the DFT code (19 atoms): 105 s on 8 vCPUs (AMD EPYC).", "single points in four functionals, with PBE0's charges and bond orders, in the DFT code (19 atoms): 53 s on 8 vCPUs (AMD EPYC).", "PBE0-D3(BJ) relaxations and vibrations, in the DFT code (11 atoms): 35 s on 4 vCPUs (AMD EPYC).", "single points in four functionals, with PBE0's charges and bond orders, in the DFT code (11 atoms): 49 s on 4 vCPUs (AMD EPYC).", "CCSD(T) in a triple-zeta basis, and MP2 in a quadruple-zeta one, in the DFT code (30 atoms): 41 s on one H200.", "CCSD(T) in a triple-zeta basis, and MP2 in a quadruple-zeta one, in the DFT code (19 atoms): 1,073 s on 16 vCPUs (AMD EPYC).", "CCSD(T) in a triple-zeta basis, and MP2 in a quadruple-zeta one, in the DFT code (11 atoms): 95 s on 8 vCPUs (AMD EPYC).", "PBE0-D3(BJ) single points of the two unrelaxed fragments, in the DFT code (11 atoms): 13 s on 8 vCPUs (AMD EPYC)."]}